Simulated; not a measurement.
{"formula": "BaCo2Al5", "space_group": "Immm", "property": "orbital make-up of the electronic states", "method": {"name": "r²SCAN, with Löwdin's projections of the states", "program": "our DFT code", "known_error": "In our tests on 61 crystals, our DFT code and VASP agreed within 0.05 eV on a centre and 1 point on a share nine times in ten, but another choice of orbitals often changes a share by 10 to 60% of itself, and typically moves a centre by 0.1 eV, or by 0.3 for an early metal's d and 0.7 for a metal's p."}, "notes": ["Our DFT code projects the states on free atoms' orbitals, made orthogonal by Löwdin's method, and our own script averages over energy, so counts and shares are approximate.", "A shell's centre is the mean energy of the middle 80% of its filled states, over all its element's atoms, and its marks are the means around their 10% and 90% points. Its count includes its share of the bonds, so a formally empty shell has one too.", "Energies are from the Fermi level, and states are counted down to −12 eV, or −17 for Ba 5p and Al 3p. A shell may have gaps between its marks, so its centre is a mean and needn't be a level. Weight in a distant band can pull a mark far out, and the centre too.", "Densities of states are of both spins, and are converged to about 5%, except beside narrow peaks and in dips. Those at the Fermi level are averaged over about 0.1 eV, so beside a steep edge they take in its tail.", "The rest of the states lies in shells that aren't named, such as most elements' outer s, or in no orbital, as between the atoms. Most metals' empty p shells aren't projected on, so their neighbours' counts and shares take in part of that weight.", "The empty d shell of Ba is projected on for the shares, and not for the counts.", "The d shell of Ba is wide enough to take in part of the neighbours' states, so its weight at the Fermi level can be too high.", "These states are calculated without spin–orbit coupling, which would split Ba 5p.", "The remaining notes are on the crystal's structure and ground state.", "r²SCAN puts the magnetic metals Cr, Fe and Co too low in energy beside many of their compounds, so one that has been made can seem unstable, most of all where that element is among its competing phases."], "caution": "The crystal's structure or ground state is in some doubt; see the notes after the results.", "structure": {"cell": {"a": 4.079, "b": 7.049, "c": 10.424}, "sites": [["Ba", "2a", 0, 0, 0], ["Co", "4j", 0.5, 0, 0.2826], ["Al", "2d", 0.5, 0, 0.5], ["Al", "8l", 0, 0.1857, 0.3198]], "relaxed_in": "r²SCAN", "starting_structure": "a calculated one from the Alexandria database"}, "values": {"filled_shells": {"Ba 5p": {"electrons_per_atom": 5.9, "centre_eV": -13.17, "lower_mark_eV": -13.4, "upper_mark_eV": -11.8}, "Co 3d": {"electrons_per_atom": 8.1, "centre_eV": -1.63, "lower_mark_eV": -3.0, "upper_mark_eV": -0.6}, "Al 3p": {"electrons_per_atom": 2.3, "centre_eV": -2.96, "lower_mark_eV": -7.1, "upper_mark_eV": -0.5}}, "states_at_the_fermi_level_per_eV_per_atom": 0.48, "mean_states_per_eV_per_atom_in_ranges_from_the_fermi_level": {"−1.5 to 0 eV": 0.99, "−0.3 to 0 eV": 0.52, "0 to 0.3 eV": 0.48, "0 to 1.5 eV": 0.36}, "shares_at_the_fermi_level_percent": {"Co 3d": 43, "Al 3p": 36, "Ba 5d": 11, "the rest": 10}, "states_at_the_fermi_level_per_eV_per_atom_of_its_element": {"Ba 5d": 0.43, "Co 3d": 0.83, "Al 3p": 0.27}}, "ground_state": {"method": "r²SCAN", "program": "our DFT code", "energy_above_hull_meV_per_atom": 129, "magnetic_order": "antiferromagnetic"}, "notes_on_the_results": {"notes": ["Within 1.5 eV of the Fermi level the density of states, per eV and atom and averaged over about 0.1 eV, is highest (1.71) at −1.35 eV. It stays above half of that from −2.53 to −0.83 eV, which reaches beyond those 1.5 eV. Within 1.5 eV of the Fermi level it is lowest (0.24) at the upper end of that range.", "The remaining notes are on the crystal's structure and ground state.", "Only some starts reach its moments, and DFT often gives such a metal moments that the real one lacks, so this one's may not be real."]}, "run_times": {"this_property": ["Our DFT code, r²SCAN single point with density of states, 2 runs (16 atoms, 180 k-points, 1,120-point k-mesh for the density of states, spin-polarised): 61 to 64 s each on 16 vCPUs (AMD EPYC).", "Of these, the runs added for the analysis of the shells (methods run: r²SCAN) used 17 vCPU-minutes.", "Of these, the runs added for the analysis of the Fermi level (methods run: r²SCAN) used 16 vCPU-minutes.", "A calculation may also rest on runs that weren't added for it."]}}